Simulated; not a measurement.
{"formula": "BaZrWO6", "space_group": "P-31c", "property": "lattice thermal conductivity", "of": {"temperature_K": 600}, "method": {"name": "the phonons' Boltzmann equation with three-phonon, four-phonon and isotope scattering, and wave-like tunnelling between branches, on forces from r²SCAN", "program": "The DFT code, phono3py 4.13 and FourPhonon 1.3, with our own scripts for the force constants", "known_error": "In our test of r²SCAN near 300 K on 7 crystals with such strongly damped phonons, it was typically a factor of 1.4 from the measured value, and mostly too low."}, "notes": ["The crystal is taken as perfectly ordered, and any mixing of its elements on one kind of site, as in a solid solution, would usually lower the conductivity, and greatly if their masses differ widely.", "The conductivity is a mean over directions, for the perfect lattice as it is at 0 K, whether or not that survives to this temperature.", "The force constants were fitted to the forces in 78 randomly displaced supercells, with Born charges found by perturbation theory with r²SCAN.", "The strongest bonds set the cubic forces' share, which says little of a loosely held atom.", "The carriers' medians are weighted by the heat that each mode carries, and that of the free path needn't be the product of the other two. These medians follow whichever modes still carry the heat, so more scattering can raise them.", "Branches are counted from the lowest at each wavevector.", "The phonons' mesh has 405 wavevectors, and a listed mode's share of the heat is that of all its equivalent wavevectors together. The modes nearest Γ also stand for the longer waves that the mesh misses, so their shares, and those of the lowest frequencies, depend on the mesh. The four-phonon rates are sampled at random, so the lifetime and share of a mode that is scattered mostly that way can be far off.", "Tunnelling between branches is in the conductivity, and is left out of the shares of the heat and of the medians.", "Wavevectors q are in the reciprocal axes of the conventional cell.", "The values leave out spin–orbit coupling.", "The remaining notes are on the crystal's structure and ground state.", "In a wide-gap oxide of Ti, V, Nb, Ta, Mo or W, the gap in r²SCAN is typically 0 to 15% below the measured edge of absorption, by our tests."], "caution": "Some of these results are doubtful; see the notes after them.", "structure": {"cell": {"a": 5.416, "c": 11.268}, "sites": [["Ba", "2b", 0, 0, 0], ["Zr", "2c", "1/3", "2/3", 0.25], ["W", "2d", "2/3", "1/3", 0.25], ["O", "12i", 0.0226, 0.4018, 0.6517]], "relaxed_in": "r²SCAN", "starting_structure": "a calculated one from the Alexandria database"}, "values": {"conductivity_W_per_m_K": 1.4, "conductivity_by_axis_W_per_m_K": {"a": 1.6, "b": 1.6, "c": 0.96}, "isotopically_pure_conductivity_W_per_m_K": 1.4, "conductivity_in_100_nm_grains_W_per_m_K": 1.3, "conductivity_by_axis_within_one_100_nm_grain_W_per_m_K": {"a": 1.5, "b": 1.5, "c": 0.85}, "frequency_below_which_heat_is_carried_in_100_nm_grains_cm-1": {"50%": 49, "90%": 260}, "percent_of_heat_by_the_lowest_three_branches_in_100_nm_grains": 51, "lattice_thermal_diffusivity_mm2_per_s": 0.57, "isochoric_heat_capacity_MJ_per_m3_K": 2.41, "heat_carriers": {"median_free_path_nm": 4.3, "median_speed_km_per_s": 2.2, "median_lifetime_ps": 2.2, "percent_of_heat_capacity_that_carries_half_the_heat": 1.8}, "frequency_below_which_heat_is_carried_cm-1": {"50%": 48, "90%": 222}, "percent_of_heat_by_frequency_cm-1": {"0 to 50": 58, "50 to 100": 22, "100 to 150": 8, "150 to 200": 2, "200 to 250": 1, "250 to 300": 3, "300 to 350": 1, "350 to 400": 0, "400 to 450": 1, "over 450": 5}, "percent_of_heat_by_branch": {"1": 18, "2": 20, "3": 17, "4": 9, "5": 5, "6": 4, "7 to 54": 28}, "modes_that_carry_the_most_heat": [{"branch": 3, "at": "q = (1/9, 0, 0)", "equivalent_wavevectors": 6, "frequency_cm-1": 46, "speed_km_per_s": 5.5, "lifetime_ps": 4.1, "percent_of_heat": 6.0}, {"branch": 1, "at": "q = (1/9, 0, 1/5)", "equivalent_wavevectors": 12, "frequency_cm-1": 21, "speed_km_per_s": 2.5, "lifetime_ps": 9.7, "percent_of_heat": 4.7}, {"branch": 2, "at": "q = (1/9, 0, 1/5)", "equivalent_wavevectors": 12, "frequency_cm-1": 25, "speed_km_per_s": 2.9, "lifetime_ps": 7.3, "percent_of_heat": 4.6}, {"branch": 4, "at": "q = (1/9, 0, 1/5)", "equivalent_wavevectors": 12, "frequency_cm-1": 49, "speed_km_per_s": 4.8, "lifetime_ps": 2.5, "percent_of_heat": 4.5}, {"branch": 3, "at": "q = (0, 0, 1/5)", "equivalent_wavevectors": 2, "frequency_cm-1": 23, "speed_km_per_s": 3.7, "lifetime_ps": 26, "percent_of_heat": 4.2}, {"branch": 2, "at": "q = (1/9, 0, 0)", "equivalent_wavevectors": 6, "frequency_cm-1": 24, "speed_km_per_s": 3.0, "lifetime_ps": 5.4, "percent_of_heat": 2.2}, {"branch": 1, "at": "q = (1/9, 0, 2/5)", "equivalent_wavevectors": 12, "frequency_cm-1": 29, "speed_km_per_s": 2.5, "lifetime_ps": 5.0, "percent_of_heat": 1.8}, {"branch": 2, "at": "q = (1/9, 0, 2/5)", "equivalent_wavevectors": 12, "frequency_cm-1": 35, "speed_km_per_s": 2.3, "lifetime_ps": 5.6, "percent_of_heat": 1.8}], "heat_capacity_weighted_anharmonic_linewidth_percent_of_frequency": 7.9, "cubic_forces_at_classical_thermal_displacements_percent_of_harmonic": 21, "four_phonon_percent_of_heat_carrying_phonons_scattering": 17, "tunnelling_percent_of_conductivity": 35}, "ground_state": {"method": "r²SCAN", "program": "dft", "energy_above_hull_meV_per_atom": 91, "magnetic_order": "none"}, "notes_on_the_results": {"notes": ["The conductivity would be 15% higher without four-phonon scattering, and unchanged in the relaxation-time approximation.", "Our own correction for the longest sound waves, which phono3py's mesh samples poorly, gives 7% of the conductivity.", "The grains' walls are taken to scatter every phonon. The conductivity in grains includes 0.49 W/(m K) of tunnelling, which was calculated again with the walls' scattering added to the modes' widths. The values by axis within one grain include tunnelling.", "Tunnelling isn't calculated again for the mean values without four-phonon scattering and with one isotope of each element, but is held at 0.49 W/(m K).", "By the fitted force constants, the lowest optical mode at Γ is 52 cm⁻¹, moving the atoms mostly perpendicular to c, with 50% of its kinetic energy on W, 26% on O and 24% on Zr; and the lowest mode of the waves that double the cell, at M, is 11 cm⁻¹, moving the atoms mostly perpendicular to c, with 59% of its kinetic energy on Ba, 15% on W, 14% on O and 11% on Zr. Under 40 cm⁻¹ the fit can be off by tens of cm⁻¹, and can hide a weak instability. A mode can be low because its atoms are heavy, so these shares needn't show which atom is held most loosely.", "At 600 K its phonons are strongly damped. Heat then also shifts their frequencies, which is left out, and can change the value by a third or more.", "In its harmonic spectrum, by frozen waves, a mode at Γ or on the zone's boundary is too soft, beside the calculation's noise, to be sure of its frequency or that it's real."]}, "run_times": {"this_property": ["Drawing of randomly displaced supercells: 2 s on 4 vCPUs (AMD EPYC).", "r²SCAN single point, 62 runs: from 7 s (90 atoms, 2 k-points) to 24 s (90 atoms, 2×2×2 k-mesh) on 16 vCPUs (AMD EPYC), summing to 12 min.", "r²SCAN single point, 20 runs: from 15 s (54 atoms, 3 k-points) to 30 s (72 atoms, 3 k-points) on 4 vCPUs (AMD EPYC), summing to 7.6 min.", "r²SCAN DFPT permittivity and Born charges with their ground state (18 atoms, 48 k-points, further k-points of its own for the field's response): 14 s on 16 vCPUs (AMD EPYC).", "phono3py and FourPhonon, phonon Boltzmann transport with three-phonon scattering and randomly sampled four-phonon processes, after a fit of force constants to given forces (18 atoms, 405 three-phonon q-points): 4.5 min on 16 vCPUs (AMD EPYC).", "Together these used 5.1 vCPU-hours."]}}